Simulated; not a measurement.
{"formula": "CsKAl2Cl8", "space_group": "R-3", "property": "refractive index and optical absorption", "method": {"name": "r²SCAN+rVV10 by independent particles, moved to HSE06's gap, without excitons, local fields, phonons or spin–orbit coupling", "program": "dft", "known_error": "In our tests on 54 crystals with direct gaps over 1.2 eV, it missed the refractive index measured below the gap by 3% on average, while Abbe numbers were about a quarter too high, and absorption near the edge was often only half the measured."}, "notes": ["The onsets rest on HSE06's gap, which is too narrow in such halides, and leave out excitons, which lower a real edge and so take back part of that error. In our tests on five, that gap lay from 1.5 eV under the measured edge of absorption to 0.3 above it.", "The remaining notes are on the crystal's structure and ground state.", "The gap of a halide in r²SCAN+rVV10 is typically 25 to 35% too narrow, by our tests."], "structure": {"cell": {"a": 6.639, "c": 28.102}, "sites": [["Cs", "3a", 0, 0, 0], ["K", "3b", 0, 0, 0.5], ["Al", "6c", 0, 0, 0.2553], ["Cl", "6c", 0, 0, 0.3316], ["Cl", "18f", 0.006, 0.3903, 0.4367]], "relaxed_in": "r²SCAN+rVV10", "starting_structure": "a calculated one from the Alexandria database"}, "values": {"refractive_index_at_long_wavelengths": 1.61, "electronic_permittivity": 2.58, "refractive_index_at_589_nm": 1.62, "birefringence_at_long_wavelengths": 0.001, "birefringence_at_589_nm": 0.001, "abbe_number": 53, "onset_of_direct_absorption_at_1_per_μm_eV": 7.27, "onset_above_band_gap_eV": 0.26, "onset_of_direct_absorption_at_10_per_μm_eV": 7.92, "direct_absorption_at_589_nm_per_μm": 0, "efficiency_of_an_ideal_solar_cell_0.5_μm_thick_by_direct_absorption_percent": 0.0}, "ground_state": {"method": "r²SCAN+rVV10", "program": "dft", "energy_above_hull_meV_per_atom": 7, "magnetic_order": "none"}, "notes_on_the_results": {"notes": ["Every transition is moved up by 0.77 eV, which makes the least direct gap 7.01 eV, as in HSE06. That is also its band gap.", "The transition across r²SCAN+rVV10's least direct gap, at Γ, is weak: its Kane energy 2|p|²/m is 0.46 eV, as a mean over polarisations (0.70 across c and 0.00 along c). That is summed over the 2 transitions within about 0.03 eV of the lowest. The first transition at that point whose mean Kane energy is 1 eV or more lies 0.23 eV higher.", "The polarisations' onsets lie close together: their spread, from where one reaches 1 per μm to where all do, is 0.05 eV.", "Up to 14 eV, the mean ε₂, smoothed by 0.1 eV, has peaks of 3.7 at 9.3 eV and 5.2 at 10.6 eV."]}, "run_times": {"this_property": ["HSE06 single point with band energies (12 atoms, 25 k-points, bands at 4 k-points): 27 s on 16 vCPUs (Intel Xeon).", "r²SCAN+rVV10 single point with independent-particle optics (12 atoms, 49 k-points, 109 bands, k·p interpolation between the k-points): 42 s on 4 vCPUs (Intel Xeon).", "r²SCAN+rVV10 single point with independent-particle optics (12 atoms, 49 k-points, 1 k-point for the optics, 39 empty bands): 27 s on 4 vCPUs (AMD EPYC).", "Together these used 12 vCPU-minutes."]}}